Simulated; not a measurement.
{"formula": "C8H2Cu2N12O", "space_group": "C2/c", "property": "effective masses", "method": {"name": "r²SCAN+rVV10 without spin–orbit coupling or phonons, as the bare bands' conductivity masses, averaged over each edge's carriers at 300 K", "program": "The DFT code and BoltzTraP2 26.3.1"}, "notes": ["A carrier's mass is the harmonic mean over directions.", "The distance to the next band is the least at one k-point, among the states within 0.1 eV of the edge.", "A density-of-states mass is that of one band with both spins which would hold as many carriers.", "The moments are held in their order, which a real crystal may have lost at 300 K. Another order, even of nearly the same energy, can halve or double a heavy mass.", "Values are capped at 50 mₑ. A heavier mass is only rough, and the interpolation's noise can make it far too light.", "Coordinates of k are in the reciprocal axes of the conventional cell.", "The remaining notes are on the crystal's structure and ground state.", "Without a U, the gap in r²SCAN+rVV10 of a compound with moments on an open d shell can be several times too narrow.", "r²SCAN+rVV10 can choose the wrong magnetic order, or give one to a crystal that really has none."], "caution": "Some of these results are doubtful; see the notes after them.", "values": {"electron_mass_mₑ": 5.1, "electron_masses_by_direction_mₑ": {"at 11° from [10−1]": 3.0, "at 32° from the normal to the ab plane": 7.1, "along b": 9.1}, "electron_density_of_states_mass_mₑ": 7.1, "effective_density_of_conduction_states_at_300_K_per_cm3": 4.7e+20, "conduction_bottom_at": "near k = (0.81, 0.01, −0.52)", "distance_to_the_next_conduction_band_of_its_spin_eV": 0.0, "distance_to_the_conduction_bottom_of_the_other_spin_eV": 3.22, "hole_mass_mₑ": 3.8, "hole_masses_by_direction_mₑ": {"along c": 1.3, "normal to the bc plane": "over 50", "along b": "over 50"}, "hole_density_of_states_mass_mₑ": 5.3, "effective_density_of_valence_states_at_300_K_per_cm3": 3.1e+20, "valence_top_at": "Γ", "distance_to_the_next_valence_band_of_its_spin_eV": 0.39, "distance_to_the_valence_top_of_the_other_spin_eV": 0.41}, "structure": {"cell": {"a": 21.516, "b": 6.778, "c": 8.756, "beta": 99.92}, "sites": [["Cu", "4a", 0, 0, 0], ["Cu", "4c", 0.25, 0.25, 0], ["C", "8f", 0.0602, 0.3703, 0.1703], ["C", "8f", 0.1306, 0.4531, 0.8487], ["C", "8f", 0.1342, 0.0918, 0.4602], ["C", "8f", 0.2076, 0.1512, 0.3053], ["O", "4e", 0, 0.8665, 0.25], ["N", "8f", 0.0372, 0.2452, 0.0887], ["N", "8f", 0.0784, 0.4786, 0.7552], ["N", "8f", 0.0873, 0.1058, 0.5101], ["N", "8f", 0.1741, 0.4112, 0.9421], ["N", "8f", 0.1882, 0.0641, 0.4193], ["N", "8f", 0.2313, 0.2215, 0.2083], ["H", "8f", 0.0349, 0.2252, 0.7502]], "relaxed_in": "r²SCAN+rVV10", "starting_structure": "a measured one from the Crystallography Open Database"}, "ground_state": {"method": "r²SCAN+rVV10", "program": "dft", "energy_above_hull_meV_per_atom": 391, "magnetic_order": "ferromagnetic", "kind_of_order_is_decided_in_this_method": false}, "notes_on_the_results": {"notes": ["The conduction band comes within 0.02 eV of its bottom at the zone-boundary point k = (0.5, 0.5, 0) too.", "The valence band comes within 0.02 eV of its top at the zone-boundary point k = (0.5, 0.5, 0) too.", "Holes, whose edge lies at Γ: 1.26 mₑ along c, 760 normal to the bc plane and 1700 along b, with a harmonic mean of 3.78. Their band comes within 0.02 eV of that edge at the zone-boundary point k = (0.5, 0.5, 0), where the gap counts as direct. Their density-of-states mass, that of one band with both spins which would hold as many carriers as all their valleys do, is 5.35 mₑ. At the edge's own wavevector, the next band of its spin lies 0.55 eV lower. Among the states within 0.1 eV of the edge, that vertical distance falls to about 0.39 eV. The other spin's edge lies about 0.41 eV lower.", "HSE06 puts the conduction bottom near k = (0.76, 0, −0.53), so the electrons' masses may differ from these.", "HSE06 puts the valence top in the other spin, so the holes' masses may differ from these.", "The gap of these bands, 1.05 eV, is well under HSE06's, 3.46, but HSE06 can overstate the gaps of such compounds, so either may be the nearer.", "The remaining notes are on the crystal's structure and ground state.", "The magnetic order is undecided, since the lowest states are too close to rank with confidence.", "The gap depends on the order: in r²SCAN+rVV10 and on the same k-points, another state, with opposed spins and no net moment, has a gap that is 0.18 eV wider."], "on_the_method": {"known_error": "We have no test on magnets or on bands as narrow as its electrons' and holes', whose masses depend strongly on the functional, and whose real carriers often hop as small polarons."}}, "run_times": {"this_property": ["r²SCAN+rVV10 single point with band energies, 6 runs (50 atoms, 72 k-points, spin-polarised): from 32 s (bands at 1 k-point) to 3.3 min (bands at 320 k-points) on 16 vCPUs (AMD EPYC), summing to 12 min.", "BoltzTraP2, band interpolation and Boltzmann transport (50 atoms, 7 bands, 479 irreducible k-points): 4 s on 4 vCPUs (AMD EPYC).", "Together these used 3.1 vCPU-hours."]}}